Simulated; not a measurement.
{"formula": "RhIr2Al3", "space_group": "P4/mmm", "property": "orbital make-up of the electronic states", "method": {"name": "r²SCAN, with Löwdin's projections of the states", "program": "our DFT code", "known_error": "In our tests on 61 crystals, our DFT code and VASP agreed within 0.05 eV on a centre and 1 point on a share nine times in ten, but another choice of orbitals often changes a share by 10 to 60% of itself, and typically moves a centre by 0.1 eV, or by 0.3 for an early metal's d and 0.7 for a metal's p."}, "notes": ["Our DFT code projects the states on free atoms' orbitals, made orthogonal by Löwdin's method, and our own script averages over energy, so counts and shares are approximate.", "A shell's centre is the mean energy of the middle 80% of its filled states, over all its element's atoms, and its marks are the means around their 10% and 90% points. Its count includes its share of the bonds, so a formally empty shell has one too.", "Energies are from the Fermi level, and states are counted down to −12 eV, or −17 for Al 3p. A shell may have gaps between its marks, so its centre is a mean and needn't be a level. Weight in a distant band can pull a mark far out, and the centre too.", "Densities of states are of both spins, and are converged to about 5%, except beside narrow peaks and in dips. Those at the Fermi level are averaged over about 0.1 eV, so beside a steep edge they take in its tail.", "The rest of the states lies in shells that aren't named, such as most elements' outer s, or in no orbital, as between the atoms. Most metals' empty p shells aren't projected on, so their neighbours' counts and shares take in part of that weight.", "These states are calculated without spin–orbit coupling, which would split Ir 5d."], "structure": {"cell": {"a": 2.987, "c": 8.966}, "sites": [["Rh", "1a", 0, 0, 0], ["Ir", "2g", 0, 0, 0.3325], ["Al", "1d", 0.5, 0.5, 0.5], ["Al", "2h", 0.5, 0.5, 0.1639]], "relaxed_in": "r²SCAN", "starting_structure": "a calculated one from the Alexandria database"}, "values": {"filled_shells": {"Rh 4d": {"electrons_per_atom": 8.5, "centre_eV": -3.7, "lower_mark_eV": -6.2, "upper_mark_eV": -2.0}, "Ir 5d": {"electrons_per_atom": 8.2, "centre_eV": -4.13, "lower_mark_eV": -6.9, "upper_mark_eV": -2.2}, "Al 3p": {"electrons_per_atom": 2.1, "centre_eV": -5.45, "lower_mark_eV": -9.2, "upper_mark_eV": -2.1}}, "states_at_the_fermi_level_per_eV_per_atom": 0.21, "mean_states_per_eV_per_atom_in_ranges_from_the_fermi_level": {"−1.5 to 0 eV": 0.15, "−0.3 to 0 eV": 0.16, "0 to 0.3 eV": 0.25, "0 to 1.5 eV": 0.42}, "shares_at_the_fermi_level_percent": {"Rh 4d": 39, "Ir 5d": 30, "Al 3p": 22, "the rest": 9}, "states_at_the_fermi_level_per_eV_per_atom_of_its_element": {"Rh 4d": 0.48, "Ir 5d": 0.19, "Al 3p": 0.093}}, "ground_state": {"method": "r²SCAN", "program": "our DFT code", "energy_above_hull_meV_per_atom": 1, "magnetic_order": "none"}, "notes_on_the_results": {"notes": ["Within 1.5 eV of the Fermi level the density of states, per eV and atom and averaged over about 0.1 eV, is highest (0.74) at +0.45 eV. It stays above half of that from +0.28 to +0.97 eV. Within 1.5 eV of the Fermi level it is lowest (0.11) at −0.45 eV."]}, "run_times": {"this_property": ["Our DFT code, r²SCAN single point with density of states (6 atoms, 576 k-points, 3,872-point k-mesh for the density of states): 29 s on 4 vCPUs (AMD EPYC)."]}}